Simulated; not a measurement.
{"formula": "EuAu2Al2", "space_group": "P4/nmm", "property": "plasma frequency and Fermi velocity", "method": {"name": "r²SCAN", "program": "The DFT code and BoltzTraP2 26.3.1", "known_error": "In our tests on 28 metals, its plasma frequencies missed the measured ones by 13% in the median and were mostly too high, most of all in the magnets Fe and FeSn, at 1.7 and 2.6 times the measured."}, "notes": ["BoltzTraP2 interpolated the bands from 1573 irreducible k-points. The sums over the Fermi surface are at 300 K, without spin–orbit coupling. The plasma frequency is Drude's, unscreened. All electrons are taken to have one mean free path λ, which isn't calculated. Correlations that make electrons heavier are left out.", "These are the figures of the magnetic order that is given, and can change much with that order.", "The remaining notes are on the crystal's structure and ground state.", "r²SCAN puts Eu's filled 4f levels too high, which narrows the gap of a compound of divalent Eu or closes it, and its volume can be 5% too small.", "r²SCAN can choose the wrong magnetic order in a metal."], "caution": "The crystal's structure or ground state is in some doubt; see the notes after the results.", "values": {"plasma_frequency_eV": 3.85, "rms_fermi_velocity_1e5_m_per_s": 4.38, "resistivity_times_mean_free_path_1e-16_ohm_m2": 15.4, "lowest_plasma_frequency_eV": 2.86, "highest_plasma_frequency_eV": 4.26, "resistivity_times_mean_free_path_along_best_axis_1e-16_ohm_m2": 12.9, "resistivity_times_mean_free_path_along_worst_axis_1e-16_ohm_m2": 25.0}, "structure": {"origin_choice": 2, "cell": {"a": 4.432, "c": 10.466}, "sites": [["Eu", "2c", 0.25, 0.25, 0.2488], ["Au", "2a", 0.75, 0.25, 0], ["Au", "2c", 0.25, 0.25, 0.6304], ["Al", "2b", 0.75, 0.25, 0.5], ["Al", "2c", 0.25, 0.25, 0.8721]], "relaxed_in": "r²SCAN", "starting_structure": "a calculated one from the Materials Project"}, "ground_state": {"method": "r²SCAN", "program": "dft", "energy_above_hull_meV_per_atom": 0, "magnetic_order": "antiferromagnetic"}, "notes_on_the_results": {"notes": ["The plasma frequency is 4.26 eV in the ab plane and 2.86 along c, with a root mean square of 3.85. On their own k-mesh, these sums have 0.61 states per eV and atom at the Fermi level.", "The resistivity times λ is 12.9 × 10⁻¹⁶ Ω m² in the ab plane and 25.0 along c, with a harmonic mean of 15.4.", "The remaining notes are on the crystal's structure and ground state.", "Spin–orbit coupling takes the ground state's density of states at the Fermi level from 0.64 to 0.86 per eV per atom. So large a change may come from a sharp peak, and is then unreliable."]}, "run_times": {"this_property": ["r²SCAN single point with band energies, 13 runs (20 atoms, 216 k-points, spin-polarised): from 49 s (bands at 50 k-points) to 1.8 min (bands at 320 k-points) on 16 vCPUs (AMD EPYC), summing to 20 min.", "BoltzTraP2, band interpolation and Boltzmann transport, 5 runs (20 atoms, 44 bands): from 8 s (50 irreducible k-points) to 31 s (1,573 irreducible k-points) on 4 vCPUs (AMD EPYC), summing to 71 s.", "Together these used 5.4 vCPU-hours."]}}